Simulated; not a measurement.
{"formula": "PrErH2Cl4", "space_group": "P-6m2", "property": "point defect", "of": {"defect": "Zr on Er's site"}, "method": {"name": "HSE06 supercell at one k-point, with the atoms held where r²SCAN+rVV10 left them after a search in PBEsol, and corrected for its size", "program": "VASP 6.6.1, with our DFT code for the band gap and the permittivities, and pydefect 0.10.1 for the correction"}, "notes": ["Charges from +1 to −1 were calculated, in a supercell of 56 atoms whose images lie 10.1 Å apart. There, at one mean-value k-point, away from Γ, VASP relaxed ten defect structures with PBEsol, and then, with r²SCAN+rVV10, the best at each charge that the defect held. A relaxation stops, often at its first step in the second functional, once it is predicted to gain under 4 meV more in the first or 8 meV in the second, and that gain is counted. One that runs out of steps may have up to 50 meV left. The size correction (after Kumagai and Oba) uses a static permittivity of 3.8 to 8.7 by axis.", "Only the nearest neighbours are listed, so longer bonds may be left out.", "The remaining notes are on the crystal's structure and ground state.", "Pr and Er are calculated as trivalent, with their 4f electrons held in the core, so those moments and levels are left out. Their PAW files are pslibrary's, regenerated with an added f projector that was set by agreement with VASP.", "The gap in r²SCAN+rVV10 is usually too narrow, but the 4f levels that are left out, above all Pr's and Tb's, can really lie inside a wide gap, and make the real one narrower still."], "caution": "Some of these results are doubtful; see the notes after them.", "structure": {"cell": {"a": 3.813, "c": 12.943}, "sites": [["Pr", "1a", 0, 0, 0], ["Er", "1b", 0, 0, 0.5], ["H", "1c", "1/3", "2/3", 0], ["H", "1f", "2/3", "1/3", 0.5], ["Cl", "2h", "1/3", "2/3", 0.3691], ["Cl", "2i", "2/3", "1/3", 0.1424]], "relaxed_in": "r²SCAN+rVV10", "starting_structure": "a calculated one from the Open Quantum Materials Database"}, "values": {"host_band_gap_eV": 5.0, "stable_charges": [1, 0], "transition_levels": [{"charges": "+1/0", "above_valence_band_eV": 3.47, "below_conduction_band_eV": 1.53}]}, "ground_state": {"method": "r²SCAN+rVV10", "program": "our DFT code", "energy_above_hull_meV_per_atom": 31, "magnetic_order_without_4f_moments": "none"}, "notes_on_the_results": {"notes": ["VASP then ran HSE06 on two of the defect's structures and on the perfect cell, with the atoms held. Those are the states that were stable in r²SCAN or might become so, with any other spin that lay lowest in PBEsol but that neither of the two could hold, and the hybrid hasn't tested any other charge. The valence-band top is the perfect cell's highest level, moved by r²SCAN's step from its k-point to the true top, and the gap of 5.0 eV is HSE06's by our DFT code. The 4f electrons of Pr and Er are held in the core, so any band edge, level or trapping that they would bring is left out.", "As the Fermi level rises through the gap, the defect's charge goes from +1 to 0. (+1/0) lies 3.47 eV above the valence-band top and 1.53 eV below the conduction-band bottom. No negative state was found to be stable in the gap.", "Counting from the valence-band top, the study from r²SCAN+rVV10's energies, in the same gap, has (+1/0) at 3.50 eV.", "At a charge of +1, it has 3 H at 2.02 Å and 6 Cl at 2.69 Å, where Er had 3 H at 2.20 Å and 6 Cl at 2.78 Å. At a charge of 0, with one unpaired electron and 92% of the atoms' spin on one Zr, it has 3 H at 2.03 to 2.45 Å and 6 Cl at 2.67 to 2.80 Å, where Er had 3 H at 2.20 Å and 6 Cl at 2.78 Å.", "Where Zr has a partly filled d or f shell, its levels are less sure, since its structures and spins come from semilocal functionals, and a hybrid too can misplace such a shell. At a charge of −1 the extra electrons spread widely from each of the search's usual starting structures that settled in PBEsol, whose conduction band lies too low. So four distorted starting structures were relaxed again at a k-point where that band lies 0.19 eV higher. None gave a settled structure with those electrons localised in the gap. A DX centre isn't ruled out.", "HSE06 often makes so wide a gap too narrow, by a few tenths of an eV or, in the widest, by over 2 eV, so levels may lie further from one edge or both than is given, and one just inside the true gap may be missed."], "on_the_method": {"known_error": "Twenty donors' levels were 0.13 eV from measured ones on average, but the eight deeper than 0.1 eV were 0.3 off and the worst 1.2."}}, "run_times": {"this_property": ["Our DFT code, r²SCAN single point, 2 runs (8 atoms): 4 s (72 k-points) and 5 s (300 k-points) on 4 vCPUs (AMD EPYC).", "Our DFT code, r²SCAN single point with band energies, 3 runs (8 atoms): from 8 s (72 k-points, bands at 8 k-points) to 15 s (72 k-points, bands at 64 k-points) on 4 vCPUs (Intel Xeon), summing to 31 s.", "Our DFT code, HSE06 single point with band energies (8 atoms, 50 k-points, bands at 1 k-point): 13 s on 16 vCPUs (AMD EPYC).", "Our DFT code, r²SCAN DFPT Γ-point phonons, permittivity and Born charges with their ground state (8 atoms, 72 k-points, 72-point k-mesh for the field's response in a reduced basis, 200-point k-mesh for the sum of the electric susceptibility): 1.7 min on 4 vCPUs (AMD EPYC).", "pydefect, finite-size charge corrections, 10 runs: 2 s each on 4 vCPUs, summing to 20 s.", "Its runs, timed or not, include those on the perfect crystal, and the semilocal search for the defect's structures."]}}